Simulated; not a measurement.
{"formula": "C9H9CuNO2S", "space_group": "P-1", "property": "Bader charges", "method": {"name": "r²SCAN+rVV10, with Bader's analysis of the density", "program": "our DFT code", "known_error": "In our tests on over 100 crystals, our DFT code's and VASP's mean charges of an element differed by 0.01 e in the median, and by about 0.3 e at most, in perchlorates, where our DFT code's match a calculation with all the electrons."}, "notes": ["Sites are numbered by element in the order of the structure's list, and are given only where an element's atoms differ by 0.05 e or more.", "A Bader charge is not an oxidation state: in a salt it's usually smaller, and in an alloy it also counts how the atoms share the space.", "Our own script averages the atoms' charges, and gives any maximum of the density on a bond between two like atoms of a non-metal or metalloid to those atoms.", "The remaining notes are on the crystal's structure and ground state.", "Without a U, the gap in r²SCAN+rVV10 of a compound with moments on an open d shell can be several times too narrow.", "r²SCAN+rVV10 can choose the wrong magnetic order, or give one to a crystal that really has none."], "values": {"mean_charges_e": {"N": -0.72, "H": 0.05, "Cu": 1.02, "C": 0.15, "O": -0.94, "S": -0.22}, "charges_of_unlike_sites_e": {"H1": 0.07, "H2": 0.04, "H3": 0.11, "H4": 0.07, "H5": 0.06, "H6": 0.06, "H7": 0.05, "H8": 0.02, "H9": 0.0, "C1": 0.62, "C2": -0.18, "C3": 0.44, "C4": 0.02, "C5": -0.02, "C6": -0.06, "C7": 0.57, "C8": -0.04, "C9": -0.03, "O1": -0.74, "O2": -1.13}, "mean_basin_volumes_Å3": {"N": 11.3, "H": 6.4, "Cu": 11.2, "C": 9.8, "O": 12.4, "S": 25.5}}, "structure": {"cell": {"a": 5.661, "b": 8.197, "c": 10.505, "alpha": 85.17, "beta": 75.03, "gamma": 70.07}, "sites": [["N", "2i", 0.0661, 0.0164, 0.2639], ["H", "2i", 0.0066, 0.317, 0.1956], ["H", "2i", 0.1094, 0.3811, 0.3243], ["H", "2i", 0.1387, 0.0147, 0.5529], ["H", "2i", 0.2762, 0.4066, 0.914], ["H", "2i", 0.3388, 0.6622, 0.497], ["H", "2i", 0.3983, 0.1598, 0.4798], ["H", "2i", 0.3974, 0.5449, 0.2749], ["H", "2i", 0.4294, 0.3589, 0.1118], ["H", "2i", 0.4368, 0.7936, 0.7735], ["Cu", "2i", 0.261, 0.9566, 0.0848], ["C", "2i", 0.0811, 0.057, 0.655], ["C", "2i", 0.1483, 0.2531, 0.808], ["C", "2i", 0.1512, 0.2781, 0.2537], ["C", "2i", 0.1914, 0.179, 0.6832], ["C", "2i", 0.3035, 0.3514, 0.8188], ["C", "2i", 0.3732, 0.2154, 0.5745], ["C", "2i", 0.4213, 0.2387, 0.1656], ["C", "2i", 0.4848, 0.381, 0.7115], ["C", "2i", 0.4805, 0.6856, 0.4127], ["O", "2i", 0.1222, 0.1325, 0.3339], ["O", "2i", 0.4747, 0.1034, 0.0793], ["S", "2i", 0.0836, 0.7645, 0.0527]], "relaxed_in": "r²SCAN+rVV10", "starting_structure": "a measured one from the Crystallography Open Database"}, "ground_state": {"method": "r²SCAN+rVV10", "program": "our DFT code", "energy_above_hull_meV_per_atom": 309, "magnetic_order": "antiferromagnetic"}, "run_times": {"this_property": ["Our DFT code, r²SCAN+rVV10 single point with Bader charges (92 atoms, 48 k-points, spin-polarised): 3.9 min on 16 vCPUs (AMD EPYC)."]}}